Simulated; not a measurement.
{"formula": "Zn6Ga12Al", "space_group": "R-3", "property": "plasma frequency and Fermi velocity", "method": {"name": "r²SCAN", "program": "The DFT code and BoltzTraP2 26.3.1", "known_error": "In our tests on 28 metals, its plasma frequencies missed the measured ones by 13% in the median and were mostly too high, most of all in the magnets Fe and FeSn, at 1.7 and 2.6 times the measured."}, "notes": ["BoltzTraP2 interpolated the bands from 6793 irreducible k-points. The sums over the Fermi surface are at 300 K, without spin–orbit coupling. The plasma frequency is Drude's, unscreened. All electrons are taken to have one mean free path λ, which isn't calculated. Correlations that make electrons heavier are left out."], "structure": {"cell": {"a": 10.77, "c": 10}, "sites": [["Zn", "18f", 0.0311, 0.1547, 0.6964], ["Ga", "18f", 0.059, 0.2638, 0.4364], ["Ga", "18f", 0.0699, 0.4666, 0.5998], ["Al", "3a", 0, 0, 0]], "relaxed_in": "r²SCAN", "starting_structure": "a calculated one from the Alexandria database"}, "values": {"plasma_frequency_eV": 5.94, "rms_fermi_velocity_1e5_m_per_s": 8.94, "resistivity_times_mean_free_path_1e-16_ohm_m2": 13.1, "lowest_plasma_frequency_eV": 5.93, "highest_plasma_frequency_eV": 5.97, "resistivity_times_mean_free_path_along_best_axis_1e-16_ohm_m2": 13.1, "resistivity_times_mean_free_path_along_worst_axis_1e-16_ohm_m2": 13.2}, "ground_state": {"method": "r²SCAN", "program": "dft", "energy_above_hull_meV_per_atom": 81, "magnetic_order": "none"}, "notes_on_the_results": {"notes": ["The plasma frequency is 5.93 eV in the ab plane and 5.97 along c, with a root mean square of 5.94. On their own k-mesh, these sums have 0.30 states per eV and atom at the Fermi level.", "The resistivity times λ is 13.2 × 10⁻¹⁶ Ω m² in the ab plane and 13.1 along c, with a harmonic mean of 13.1."]}, "run_times": {"this_property": ["r²SCAN single point with band energies, 15 runs (19 atoms, 160 k-points): from 25 s (bands at 46 k-points) to 5.7 min (bands at 1,698 k-points) on 16 vCPUs, summing to 31 min.", "BoltzTraP2, band interpolation and Boltzmann transport, 5 runs (19 atoms, 8 bands): from 5 s (46 irreducible k-points) to 41 s (2,446 irreducible k-points) on 4 vCPUs (AMD EPYC), summing to 72 s.", "BoltzTraP2, band interpolation and Boltzmann transport (19 atoms, 8 bands, 6,793 irreducible k-points): 2.4 min on 32 vCPUs (AMD EPYC).", "Together these used 9.7 vCPU-hours."]}}